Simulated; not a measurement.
{"formula": "LaPtAuGa2", "space_group": "P4/nmm", "property": "electron–phonon coupling and superconductivity", "method": {"name": "Harmonic phonons and their coupling to the electrons by linear response in PBEsol, with spin–orbit coupling, and then the isotropic Eliashberg equations, with an assumed μ* of 0.13, the conventional value (arXiv:cond-mat/9604124), which we take at the phonons' root mean square energy", "program": "dft", "known_error": "In our tests on 11 heavy superconductors it gave 0.4 to 3.4 times the measured transition temperatures, and typically 0.8 times."}, "notes": ["The mesh of phonons stands for a supercell 12 Å wide. The electrons' smearing of 0.4 eV, with which the phonons were calculated, can hide a weak charge-density wave. For the sums over the Fermi surface, the phonons and their coupling were interpolated onto a much denser mesh.", "Our own script gets the gap at 0 K, which is Δ and not 2Δ, from the isotropic transition by Mitrović's fit, the coherence length from that gap, and the penetration depth from λ and the plasma energy, as means over directions for a crystal without defects.", "It's in PBEsol since we don't run r²SCAN's linear response with spin–orbit coupling."], "caution": "Some of these results are doubtful; see the notes after them.", "structure": {"origin_choice": 2, "cell": {"a": 4.419, "c": 10.355}, "sites": [["La", "2c", 0.25, 0.25, 0.2584], ["Pt", "2c", 0.25, 0.25, 0.624], ["Au", "2a", 0.75, 0.25, 0], ["Ga", "2b", 0.75, 0.25, 0.5], ["Ga", "2c", 0.25, 0.25, 0.8621]], "relaxed_in": "r²SCAN", "starting_structure": "a calculated one from the Open Quantum Materials Database"}, "values": {"electron_phonon_coupling_lambda": 0.73, "lambda_by_the_element_that_moves": {"La": 0.15, "Pt": 0.19, "Au": 0.21, "Ga": 0.18}, "three_lowest_branches_share_of_lambda_percent": 33, "most_strongly_coupled_share_of_the_zone_that_gives_half_of_lambda_percent": 45, "superconducting_temperature_K": 2.4, "superconducting_temperature_at_other_mu_star_K": {"0.10": 3.1, "0.16": 1.7}, "superconducting_temperature_anisotropic_K": 2.4, "superconducting_temperature_by_mcmillans_formula_K": 2.6, "superconducting_temperature_by_allen_and_dynes_formula_K": 2.7, "superconducting_gap_meV": 0.37, "gap_spread_percent": 18, "london_penetration_depth_nm": 63, "coherence_length_nm": 150, "sommerfeld_coefficient_with_phonon_enhancement_mJ_per_K2_per_mol_of_formula_units": 12, "states_of_both_spins_at_fermi_level_per_eV_per_atom": 0.59, "plasma_energy_eV": 4.1, "root_mean_square_fermi_speed_1e6_m_per_s": 0.47, "coupling_weighted_logarithmic_mean_phonon_energy_meV": 7.5, "coupling_weighted_root_mean_square_phonon_energy_meV": 11, "lambda_times_mean_square_phonon_energy_meV2": 84, "phonon_energy_below_which_half_of_lambda_lies_meV": 7.2, "highest_phonon_energy_meV": 28}, "ground_state": {"method": "r²SCAN", "program": "dft", "energy_above_hull_meV_per_atom": 0, "magnetic_order": "none"}, "notes_on_the_results": {"notes": ["The values aren't for the structure given, but for the one to which it relaxes again in PBEsol without spin–orbit coupling, where its volume is 2.3% smaller.", "The anisotropic transition temperature is from equations that let the gap vary over the Fermi surface, and follow the density of states away from the Fermi level. At a quarter of that temperature, the middle 90% of the states at the Fermi level have gaps of 0.34 to 0.41 meV, a spread of 18% of their mean.", "With an eighth of the points on the mesh for the Fermi surface, λ comes out within 1%, and the transition within 0.1 K. The full mesh's density of states is within 3% of the converged one. The phonons' own mesh wasn't refined. At q = (0, 0, 0.5), q = (0.5, 0, 0.5) and q = (0.5, 0.5, 0.5) in the reciprocal axes of the cell that is given, where a distortion would double the primitive cell, the phonons are merely interpolated, so an instability there could be missed."]}, "run_times": {"this_property": ["PBEsol single point, 2 runs (10 atoms): 8 s (75 k-points) and 23 s (432 k-points) on 4 vCPUs (Intel Xeon).", "PBEsol relaxation (10 atoms, 196 k-points, 5 steps): 32 s on 4 vCPUs (Intel Xeon).", "PBEsol+SOC DFPT electron–phonon coupling with its ground state, Boltzmann resistivity and Eliashberg equations (10 atoms, 216 k-points, 8-point q-mesh, 4,096-point fine k- and q-mesh): 3.1 h on 60 vCPUs (Intel Xeon).", "Together these used 184 vCPU-hours."]}}